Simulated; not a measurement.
{"formula": "Mg3Nb2O8", "space_group": "Cmce", "property": "vacancy", "of": {"defect": "Mg vacancy", "site": ["Mg", "8e", 0.25, 0.1305, 0.25], "charge": 0}, "method": {"name": "r²SCAN supercell, relaxed in a fixed cell", "program": "dft", "known_error": "In 25 pure metals the vacancy's energy was 0.3 eV from the measured one on average and up to 1.1 eV off, and five vacancies other than O's in compounds with a gap were 0.2 to 1.1 eV too low; no alloy or metallic compound was checked, and of magnetic compounds only two oxides, whose O vacancies were 0.3 and 0.9 eV too high."}, "notes": ["It is in a supercell of 78 atoms that repeats every 10.5 Å.", "In the compound the chemical potential of Mg is at most its element's, and wherever it is lower, the vacancy costs less by as much.", "Only the neutral defect was calculated, though in a crystal with a gap a charged one may cost less.", "An element's sites are numbered in the order in which the structure lists them.", "The remaining notes are on the crystal's structure and ground state.", "In a wide-gap oxide of Ti, V, Nb, Ta, Mo or W, the gap in r²SCAN is typically 0 to 15% below the measured edge of absorption, by our tests."], "caution": "Some of these results are doubtful; see the notes after them.", "structure": {"cell": {"a": 6.124, "b": 11.861, "c": 8.574}, "sites": [["Mg", "4a", 0, 0, 0], ["Mg", "8e", 0.25, 0.1305, 0.25], ["Nb", "8f", 0, 0.1246, 0.6176], ["O", "8f", 0, 0.0012, 0.2423], ["O", "8f", 0, 0.2434, 0.2322], ["O", "16g", 0.2418, 0.1162, 0.4917]], "relaxed_in": "r²SCAN", "starting_structure": "a guess, made by putting other elements into another crystal's structure, and relaxing or resizing it with learned potentials"}, "values": {"formation_energy_with_its_atom_put_in_its_element_eV": 9.8, "element_as": "hcp Mg (space group P6_3/mmc)", "change_of_net_moment_muB": 0.0}, "ground_state": {"method": "r²SCAN", "program": "dft", "energy_above_hull_meV_per_atom": 46, "magnetic_order": "none"}, "notes_on_the_results": {"notes": ["Those differ slightly, which adds to the error of any difference between the runs, and can by itself fail a check.", "Of the sites that DFT relaxed, the cheapest is Mg2. With no atom moved, it would take 11.17 eV in a run without spin, and perhaps far less with spin.", "Relaxing moves the nearest atoms: 6 O by between 0.49 Å inwards and 0.35 Å outwards. That counts only the distance from the site, and the whole move is up to 0.91 Å. The distances that shorten by 0.4 Å or more, to under 3.6 Å, are 1 O–O from 2.91 to 1.45 Å, 1 Nb–O from 3.35 to 2.85 Å, 1 Nb–O from 3.58 to 2.90 Å, 1 Mg–O from 3.51 to 2.90 Å, 1 Nb–O from 4.51 to 3.34 Å, 1 Mg–O from 3.74 to 3.23 Å and 1 more, which may include new bonds.", "The crystal's gap in r²SCAN is 4.99 eV, and the vacancy leaves 2.0 empty states in it, about 3.2 eV above the valence band, and 6.0 empty states in it, about 4.6 eV above the valence band.", "A learned potential (PET-OMat) gave DFT its first guesses. It also pushed the atoms around this vacancy to look for other minima, and the lowest that it reached in that way led DFT to the form that counts. Such a search can miss a still lower one. Eight further starting structures for DFT had a new bond between two of the vacancy's anions. Those gave no clearly lower form. Also relaxed: Mg1 from a starting structure with bonded anions, 0.05 eV higher (its largest move is O's 0.65 Å and its shortest new contact is O–O at 1.47 Å); Mg2 from its first guess, 0.22 eV higher (its largest move is O's 0.31 Å); Mg1 from its first guess, 0.33 eV higher (its largest move is O's 0.17 Å); Mg1 from a starting structure with bonded anions, 0.36 eV higher; Mg2 from a starting structure with bonded anions, 0.74 eV higher; Mg1 from a starting structure with bonded anions, 0.98 eV higher; Mg2 from a starting structure with bonded anions, 1.29 eV higher; Mg1 from a starting structure with bonded anions, 1.58 eV higher; Mg2 from a starting structure with bonded anions, 1.94 eV higher."]}, "run_times": {"this_property": ["The learned potential PET-OMat, relaxations of a supercell with a vacancy (77 atoms, 2 defect positions): 99 s on 16 vCPUs (Intel Xeon).", "r²SCAN relaxation in a fixed cell, 16 runs (6 k-points): from 15 s (78 atoms, 6 steps) to 1.9 min (77 atoms, spin-polarised, 17 steps) on 16 vCPUs, summing to 11 min.", "r²SCAN single point, 29 runs: from 12 s (77 atoms, 6 k-points, spin-polarised) to 58 s (77 atoms, 24 k-points) on 16 vCPUs, summing to 14 min.", "r²SCAN single point (26 atoms, 18 k-points): 9 s on 4 vCPUs (Intel Xeon).", "r²SCAN single point, 4 runs (77 atoms, 6 k-points, spin-polarised): 45 to 92 s each on 16 vCPUs, summing to 5.2 min.", "Together these used 8.5 vCPU-hours.", "Its runs, timed or not, include those on the perfect crystal, but not any shared ones behind its element's energy."]}}